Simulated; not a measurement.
{"formula": "Ga3BN4", "space_group": "Cm", "property": "Pockels effect", "method": {"name": "r²SCAN perturbation theory for χ⁽²⁾, the Raman tensors, the Born charges and the vibrations at Γ, in a clamped cell at 0 K and at low optical frequency", "program": "The DFT code, with our own scripts for combining those by Veithen, Gonze and Ghosez's formula", "known_error": "In our tests of χ⁽²⁾, from which the electrons' part follows, on 17 crystals with gaps over 1.5 eV in r²SCAN, a main entry was typically 15% from the one measured with infrared light and at worst 3 times it, in NaNO₂, and small entries were far rougher."}, "notes": ["The electrons' response keeps r²SCAN's own gap, which is about 2.8 eV on its k-mesh, though a mesh can miss the band edges. The electrons' part of r doesn't rest on the vibrations, and is given for its own best directions.", "Here x lies along a, and z is normal to a and b.", "The remaining notes are on the crystal's structure and ground state.", "The gap in r²SCAN is typically 20 to 30% too narrow, by our tests."], "caution": "The crystal's structure or ground state is in some doubt; see the notes after the results.", "values": {"largest_r_pm_per_V": null, "largest_n3r_pm_per_V": null, "largest_n3r_over_the_permittivity_along_the_field_pm_per_V": null, "largest_electrons_part_pm_per_V": 0.7, "refractive_indices_for_light_polarised": {"at θ = 62° from z and φ = 180° from x": 2.304, "along b": 2.311, "at θ = 28° from z and φ = 0° from x": 2.351}}, "structure": {"cell": {"a": 11.122, "b": 3.045, "c": 5.264, "beta": 117}, "sites": [["Ga", "2a", 0, 0, 0], ["Ga", "2a", 0.2404, 0, 0.5795], ["Ga", "2a", 0.4822, 0, 0.4809], ["B", "2a", 0.7351, 0, 0.0501], ["N", "2a", 0.0517, 0, 0.3894], ["N", "2a", 0.2871, 0, 0.256], ["N", "2a", 0.5748, 0, 0.8993], ["N", "2a", 0.8011, 0, 0.8373]], "relaxed_in": "r²SCAN", "starting_structure": "an ordered model of a disordered alloy, made by putting other elements into a structure from the Materials Project or the Crystallography Open Database and relaxing it with the learned potential PET-OMat"}, "ground_state": {"method": "r²SCAN", "program": "dft", "energy_above_hull_meV_per_atom": 271, "magnetic_order": "none"}, "notes_on_the_results": {"notes": ["No r is given. A vibration at Γ is imaginary, at 175i cm⁻¹, so in r²SCAN the crystal would distort, unless zero-point motion or heat holds it. The ions' response is given only at a minimum. That vibration's kinetic energy is 52% N and 41% B. Moving the atoms along the vibration at 175i cm⁻¹ would lower the space group to P1.", "The remaining notes are on the crystal's structure and ground state.", "Another structure of this formula, one from the Materials Project in space group P-43m, lies 45 meV per atom below the crystal."]}, "run_times": {"this_property": ["r²SCAN DFPT Raman tensors and χ⁽²⁾ with their ground state (8 atoms, 320 k-points, 1,008-point k-mesh for the density and further k-points of its own for the field's response): 67 s on 16 vCPUs (AMD EPYC).", "r²SCAN DFPT Γ-point phonons, permittivity and Born charges with their ground state (8 atoms, 200 k-points, further k-points of its own for the field's response): 26 s on 16 vCPUs (Intel Xeon).", "Together these used 25 vCPU-minutes."]}}